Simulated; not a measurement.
{"material": "amorphous Al₉₅Ta₅ oxide", "nominal_atomic_percent": {"Al": 37.25, "O": 60.78, "Ta": 1.96}, "how_its_cells_were_made": "The learned potential PET-MAD-S 1.6 cooled 6 melts of about 102 atoms (starting temperature 3200 to 3500 K) at 69 to 78 K/ps, with its pressure corrected to DFT's, to 45% of their starting temperature, and then to 300 K in a few ps. VASP, in r²SCAN+rVV10 without spin, then relaxed each glass's atoms and volume at 0 K. Springs kept the hot anions from pairing. So fast a quench leaves more disorder than a real glass has, and the composition may really crystallise or unmix.", "cell": "Number 4 of 6. One cell's values scatter about the glass's.", "atoms_in_the_cell": {"Al": 38, "O": 62, "Ta": 2}, "structure": {"method": "A learned potential's quench, last relaxed in r²SCAN+rVV10 by our DFT code.", "cubic_cell_side_angstrom": 10.367, "positions_angstrom": {"Al": [[8.64, 6.18, 9.95], [7.42, 2.54, 3.59], [3.67, 1.78, 7.13], [7.81, 1.16, 9.77], [5.67, 0.33, 1.81], [9.41, 0.84, 4.66], [0.93, 5.01, 7.36], [10.19, 7.89, 7.89], [2.64, 3.23, 1.87], [8.93, 5.57, 2.72], [10.12, 2.89, 2.97], [1.69, 9.37, 5.76], [2.98, 7.7, 7.57], [4.32, 2.13, 4.31], [6.12, 4.09, 5.8], [0.36, 2.81, 8.88], [6.87, 3.87, 8.62], [5.86, 6.99, 8.8], [4.92, 9.53, 5.63], [3.07, 4.43, 4.92], [4.06, 5.15, 7.74], [8.24, 5.87, 7.05], [1.32, 6.4, 4.51], [7.23, 8.98, 7.62], [8.66, 10.09, 2.22], [0.88, 4.99, 0.57], [1.19, 1.98, 5.98], [9.5, 0.29, 7.83], [4.94, 10.06, 9.65], [3.22, 2.82, 9.73], [9.81, 8.03, 3.54], [5.75, 6.1, 0.99], [5.92, 2.95, 0.96], [6.67, 8.03, 3.27], [10.18, 9.18, 0.19], [4.14, 7.3, 3.51], [6.76, 1.18, 6.48], [2.1, 0.16, 8.79]], "O": [[5.88, 3.05, 4.42], [0.32, 2.22, 4.47], [1.47, 5.0, 5.56], [2.4, 5.9, 7.85], [7.25, 7.19, 7.62], [1.73, 1.84, 9.47], [6.46, 2.89, 7.15], [3.41, 8.84, 6.13], [4.54, 6.93, 7.62], [5.52, 6.92, 2.5], [1.61, 6.65, 0.58], [0.05, 6.25, 3.36], [8.24, 4.98, 8.61], [8.61, 3.89, 3.23], [4.87, 1.04, 5.9], [7.5, 5.07, 5.76], [7.07, 2.8, 9.97], [3.03, 8.21, 2.5], [0.72, 3.19, 7.19], [6.08, 4.54, 1.49], [3.65, 3.33, 8.1], [10.26, 0.6, 6.24], [6.52, 1.87, 2.23], [2.95, 2.59, 5.57], [7.84, 1.58, 5.1], [5.87, 8.84, 8.81], [0.43, 4.52, 9.26], [6.24, 0.53, 0.1], [8.98, 9.01, 7.35], [0.86, 8.08, 4.73], [8.82, 0.05, 0.42], [4.43, 6.91, 0.07], [0.4, 9.91, 8.95], [7.55, 0.5, 8.04], [9.97, 6.26, 7.1], [4.22, 9.8, 0.96], [3.05, 6.11, 4.1], [8.13, 7.08, 3.36], [2.18, 0.69, 6.98], [6.55, 9.7, 6.17], [9.34, 1.81, 8.87], [3.46, 3.5, 3.4], [1.62, 9.53, 0.84], [9.04, 1.43, 2.81], [1.98, 10.29, 4.19], [9.71, 7.6, 9.59], [1.35, 8.32, 7.2], [9.39, 5.47, 1.0], [3.95, 0.83, 8.72], [4.23, 2.44, 0.78], [5.27, 8.38, 4.35], [9.08, 9.6, 4.03], [7.0, 6.76, 10.31], [6.91, 9.56, 2.43], [9.78, 8.69, 1.87], [0.86, 3.87, 2.06], [2.56, 4.17, 0.36], [4.37, 0.68, 3.18], [2.98, 8.82, 9.11], [4.48, 4.73, 6.0], [1.96, 1.58, 2.0], [5.57, 5.04, 8.75]], "Ta": [[2.89, 7.93, 0.54], [2.64, 10.32, 2.45]]}}, "density": {"method": "The volume that VASP's r²SCAN+rVV10 gave after the learned potential's quench.", "known_error": "It was 4% from the measured density (root mean square) in 45 oxide glasses and dense films.", "g_per_cm3": 3.55}, "thermal_conductivity": {"method": "Calculated by the harmonic theory of Allen and Feldman, in r²SCAN+rVV10 without spin, by our plane-wave PAW DFT code. That relaxed the cell's atoms again at its volume, to 0.003 eV/Å, and found its force constants by perturbation theory, at 500 eV and Γ. They were interpolated to 4×4×4 wavevectors, with the long-ranged forces of the Born charges. A mode's diffusivity sums its couplings to the others by the heat flux, and we gave that sum's delta function a Gaussian's standard deviation of 1.5 meV, which is four spacings of the lower half of the modes. The modes have Bose–Einstein statistics, and the structure is frozen at every temperature. Anharmonicity, the long free paths of sound waves, any electrons' heat and a film's interfaces are left out.", "known_error": "It usually reads low, and it failed its check on films. For about 55 bulk oxide glasses at room temperature, it gave a median 0.8 of the measured value, and 0.65 to 1.1 for eight in ten. About a quarter of those were measured as diffusivities, which we multiplied by our own heat capacities. For 19 oxide and nitride films the median was 0.8 too, but that range was 0.5 to 1.6, and it predicted the changes between one laboratory's films no better than assuming none. In–Zn and In–Ga–Zn oxides read 0.45 to 0.75, and no oxide of Hf or Zr could be checked. Other temperatures are nearly unchecked, and the cold values can be much lower still, as Si₃N₄'s was at 100 K.", "at_300_k_w_per_m_k": 1.45, "along_x_y_and_z_at_300_k_w_per_m_k": [1.46, 1.55, 1.33], "by_temperature_w_per_m_k": {"100 K": 0.519, "150 K": 0.848, "200 K": 1.11, "250 K": 1.3, "300 K": 1.45, "400 K": 1.63, "500 K": 1.74, "600 K": 1.8}}, "dielectric_response": {"method": "Perturbation theory in r²SCAN+rVV10 by our DFT code, on a shifted 2×2×2 mesh, with the ions' part from the harmonic modes at Γ. One soft mode can dominate that part in a cell.", "known_error": "These weren't themselves checked against measurements. In 356 oxide cells both constants were a median 2% above those of a method in VASP, whose static constant erred by about 25% against measured oxides. That one was 1.6 to 1.8 times too high for five of nine films with much La or Zr, and only 0.4 to 0.6 of the four highest measured constants, those of Nb₂O₅, SrTa₂O₆, LaLuO₃ and a bismuth borate.", "electronic_dielectric_constant": 2.88, "static_dielectric_constant": 8.1, "mean_born_charges_e": {"Al": 2.79, "O": -1.87, "Ta": 4.8}}, "run_times": ["r²SCAN+rVV10 relaxation, perturbation theory with a field and Allen–Feldman sums in our DFT code (102 atoms): 359 s on 16 vCPUs (AMD EPYC)."]}